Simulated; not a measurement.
{"formula": "Zr4InC2S", "space_group": "P-6m2", "property": "electric field gradients and quadrupole couplings", "method": {"name": "r²SCAN", "program": "dft", "known_error": "In our tests on 74 crystals, 83 quadrupole couplings of various elements lay typically 10% from the measured ones, and within 25% four times in five, though small ones can be far off."}, "notes": ["The gradients are for atoms at rest. Vzz is the tensor's principal value of largest size. A coupling is the size of eQVzz/h, for the isotope's tabulated quadrupole moment Q (Stone, IAEA, INDC(NDS)-0833, 2021). A site's number counts its element's sites in the structure's order.", "Spin–orbit coupling is left out, which can move the gradients at and beside In. In our tests it moved some heavy elements' by next to nothing, and Bi's in Bi₂Se₃ by over half.", "At Zr1, Zr2, C and S, a coarser mesh of k-points may change the gradient by up to a quarter, or by 0.04 × 10²¹ V/m² where it is small."], "values": {"sites": {"Zr1": {"Vzz_1e21_V_per_m2": 0.59, "asymmetry": 0.0, "isotope": "91Zr", "quadrupole_coupling_size_MHz": 2.52, "highest_NQR_line_MHz": 0.755}, "Zr2": {"Vzz_1e21_V_per_m2": 4.48, "asymmetry": 0.0, "isotope": "91Zr", "quadrupole_coupling_size_MHz": 19.1, "highest_NQR_line_MHz": 5.72}, "In": {"Vzz_1e21_V_per_m2": -26.8, "asymmetry": 0.0, "Vzz_axis": "along c", "isotope": "115In", "quadrupole_coupling_size_MHz": 501, "highest_NQR_line_MHz": 83.4}, "C": {"Vzz_1e21_V_per_m2": 0.28, "asymmetry": 0.0}, "S": {"Vzz_1e21_V_per_m2": 2.78, "asymmetry": 0.0, "isotope": "33S", "quadrupole_coupling_size_MHz": 4.67, "highest_NQR_line_MHz": 2.34}}}, "structure": {"cell": {"a": 3.396, "c": 13.589}, "sites": [["Zr", "2g", 0, 0, 0.365], ["Zr", "2h", "1/3", "2/3", 0.1838], ["In", "1a", 0, 0, 0], ["C", "2i", "2/3", "1/3", 0.2737], ["S", "1d", "1/3", "2/3", 0.5]], "relaxed_in": "r²SCAN", "starting_structure": "a calculated one from the Open Quantum Materials Database"}, "ground_state": {"method": "r²SCAN", "program": "dft", "energy_above_hull_meV_per_atom": 0, "magnetic_order": "none"}, "notes_on_the_results": {"notes": ["By Löwdin's projections, In's p orbital along the axis of Vzz holds 1.07 electrons, and the two across it 0.63 each on average. These counts move charge from anions to cations, so they compare only between sites with like neighbours, and to about 0.03 electron. In our tests such counts followed large changes of a gradient, but not always those of about 10%."]}, "run_times": {"this_property": ["r²SCAN single point with electric field gradients (8 atoms, 3,456 k-points): 18 s on 16 vCPUs (AMD EPYC).", "r²SCAN single point with electric field gradients (8 atoms, 1,805 k-points): 20 s on 4 vCPUs (AMD EPYC).", "r²SCAN single point (8 atoms, 900 k-points): 26 s on 4 vCPUs (AMD EPYC).", "Together these used 7.9 vCPU-minutes."]}}